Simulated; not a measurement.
{"formula": "CuSi2P3", "space_group": "Cc", "property": "point defect", "of": {"defect": "Cu on Si's site", "site": ["Si", "4a", 0.0054, 0.249, 0.497]}, "method": {"name": "DD-RSH-CAM supercell at one k-point, with the atoms held where r²SCAN left them after a search in PBEsol, and corrected for its size", "program": "VASP 6.6.1, with our DFT code for the band gap and the permittivities, our DFT code for the step to the valence-band top, and pydefect 0.10.1 for the correction", "known_error": "This sort of defect wasn't checked systematically, but donors' levels deeper than 0.1 eV were 0.4 eV from measured ones on average, and anion vacancies' 0.2 eV. Any check of this hybrid's levels against measurement, here or in the notes, used r²SCAN's step from the supercell's highest filled level to the valence-band top. None was repeated with the hybrid's own step, which is used here. That step is calculated in our DFT code, and is taken to be the same in VASP."}, "notes": ["Those differ slightly, which adds to the error of any difference between the runs, and can by itself fail a check.", "Each charge's spin was chosen at a k-point that splits degenerate levels, and in PBEsol unless another came close there, so a higher one may be the true one. Only the nearest neighbours are listed, so longer bonds may be left out.", "A shallow level's depth isn't the hybrid's own, since the model takes its mass and permittivity from the study in r²SCAN."], "caution": "Some of these results are doubtful; see the notes after them.", "values": {"host_band_gap_eV": 0.92, "stable_charges": null, "transition_levels": [{"charges": "0/-1", "above_valence_band_eV": 0.05, "below_conduction_band_eV": 0.87, "kind": "shallow acceptor"}, {"charges": "-1/-2", "above_valence_band_eV": null, "below_conduction_band_eV": null}]}, "structure": {"cell": {"a": 6.383, "b": 11.104, "c": 6.389, "beta": 109.06}, "sites": [["Cu", "4a", 0, 0.0859, 0], ["Si", "4a", 0.0054, 0.249, 0.497], ["Si", "4a", 0.4834, 0.0824, 0.4958], ["P", "4a", 0.1176, 0.0832, 0.3729], ["P", "4a", 0.1245, 0.2526, 0.8769], ["P", "4a", 0.1267, 0.4183, 0.374]], "relaxed_in": "r²SCAN", "starting_structure": "a calculated one from the Alexandria database"}, "ground_state": {"method": "r²SCAN", "program": "our DFT code", "energy_above_hull_meV_per_atom": 0, "magnetic_order": "none"}, "notes_on_the_results": {"notes": ["Charges from −1 to −3 were calculated, in a supercell of 48 atoms whose images lie 9.8 Å apart. There, at one mean-value k-point, away from Γ, VASP relaxed nine defect structures with PBEsol, and then, with r²SCAN, the best at each charge that the defect held. A relaxation stops, often at its first step in the second functional, once it is predicted to gain under 4 meV more in the first or 8 meV in the second, and that gain is counted. One that runs out of steps may have up to 50 meV left. The size correction (after Kumagai and Oba) uses a static permittivity of 12.4 to 13.1 by axis, from our DFT code's perturbation theory with r²SCAN. That functional gives this crystal a direct gap of only 0.52 eV, so the permittivity is a rough one, from a coarse k-mesh that avoids the points of high symmetry. Of two sites it is on the one that is lowest at a charge of −3, by 0.06 eV in PBEsol. Its other charges were started only there, and on another site its levels may differ.", "VASP then ran DD-RSH-CAM on three of the defect's structures and on the perfect cell, with the atoms held. Those are the states that were stable in r²SCAN or might become so, with any other spin that lay lowest in PBEsol but that neither of the two could hold, and the hybrid hasn't tested any other charge. The valence-band top is the perfect cell's highest level, moved by DD-RSH-CAM's own step from its k-point to the true top, and the gap of 0.9 eV is DD-RSH-CAM's by our DFT code. The step from the perfect cell's highest filled level to the valence-band top is 0.08 eV, by two DD-RSH-CAM runs in our DFT code on r²SCAN's structures: the perfect supercell at its one k-point, and the crystal's own cell on a k-mesh. Having only one k-point shifts that level, usually downwards through the exact exchange, and counting the step from it cancels that error. DD-RSH-CAM's share of exact exchange falls from 100% at short range to 8% at long range, which is the inverse of the crystal's electronic permittivity, and is half way between at 0.4 Å. In our tests DD-RSH-CAM gives Cu₂O its measured gap, but makes those of CuCl, CuBr and CuI 0.5 to 0.8 eV too wide.", "At a charge of −2 the defect keeps a hole that may be widely spread, and that it would lose at a charge of −3, which didn't come out stable. In so small a cell that hole's exchange with itself and the size correction would bind it too deeply, so the stable charges, and any level beside −2, aren't settled.", "As the Fermi level rises through the gap, the defect's charge seems to go from 0 to −1, then −2. (0/−1) is shallow: no supercell had that charge, and a hydrogen-like model with a calculated band mass of 0.55 free-electron masses binds it by roughly 0.046 eV. (−1/−2) isn't settled, and came out 0.58 eV above the valence-band top and 0.34 eV below the conduction-band bottom. No positive state was found to be stable in the gap.", "Counting from the valence-band top, the study from r²SCAN's energies, in HSE06's gap of 1.0 eV, has (0/−1) shallow, about 0.046 eV from the valence-band top by a hydrogen-like model; (−1/−2) at 0.51 eV; (−2/−3) at 0.88 eV. That puts (−1/−2) 0.47 eV and (−2/−3) 0.10 eV below HSE06's conduction-band bottom.", "At a charge of −2, with one unpaired electron and 43% of the atoms' spin on one P and two Cu, it has 4 P at 2.22 to 2.27 Å, where Si had 4 P at 2.21 to 2.30 Å. At a charge of −1, it has 4 P at 2.21 to 2.27 Å, where Si had 4 P at 2.21 to 2.30 Å.", "At a charge of −1 a carrier has a wide orbital, which in so small a cell gains up to 0.16 eV too much by exchange with itself, so it may be bound that much less.", "Where Cu has a partly filled d or f shell, its levels are less sure, since its structures and spins come from semilocal functionals, and a hybrid too can misplace such a shell. No run was made at a charge of 0, so a deeper state there isn't ruled out. No run was made at a positive charge, since the search stops where PBEsol shows no level of the defect's own for more holes, so such a state isn't ruled out.", "The remaining notes are on the crystal's structure and ground state.", "At its size, the gap in r²SCAN is typically 20 to 40% too narrow, by our tests, and can be under half the real one."]}, "run_times": {"this_property": ["Our DFT code, r²SCAN DFPT permittivity and Born charges with their ground state (12 atoms, 192 k-points, further k-points of its own for the field's response): 4.4 min on 16 vCPUs (AMD EPYC).", "Our DFT code, RPA@r²SCAN dielectric matrix at one q-point with its ground state (12 atoms, 3 k-points, 893 empty bands, 150 eV screening cutoff): 22 s on 16 vCPUs (AMD EPYC).", "Our DFT code, DD-RSH-CAM single point (12 atoms, 80 k-points): 1.8 min on 16 vCPUs (AMD EPYC).", "Our DFT code, DD-RSH-CAM's screened stand-in single point with band energies (12 atoms, 80 k-points, bands at 4 k-points): 2.6 min on 16 vCPUs (AMD EPYC).", "Our DFT code, r²SCAN single point (12 atoms, 36 k-points): 8 s on 4 vCPUs (AMD EPYC).", "Our DFT code, HSE06 single point with band energies (12 atoms, 80 k-points, bands at 4 k-points): 1.9 min on 16 vCPUs (AMD EPYC).", "Our DFT code, r²SCAN single point with band energies (12 atoms, 100 k-points, bands at 4 k-points): 13 s on 4 vCPUs (AMD EPYC).", "Our DFT code, r²SCAN DFPT permittivity and Born charges with their ground state (12 atoms, 36 k-points): 66 s on 16 vCPUs (AMD EPYC).", "Our DFT code, r²SCAN DFPT Γ-point phonons with their ground state (12 atoms, 36 k-points): 7.7 min on 16 vCPUs (AMD EPYC).", "pydefect, finite-size charge corrections, 15 runs: 2 to 3 s each on 4 vCPUs, summing to 33 s.", "Our DFT code, DD-RSH-CAM single point of the perfect supercell for the step to the valence-band top (48 atoms, 1 k-point): 24 s on 16 vCPUs (Intel Xeon).", "Our DFT code, DD-RSH-CAM single point with band edges for the step to the valence-band top (12 atoms, 100 k-points): 85 s on 16 vCPUs (Intel Xeon).", "Its runs, timed or not, include those on the perfect crystal, and the semilocal search for the defect's structures."]}}